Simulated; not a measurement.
{"formula": "RuPSe", "space_group": "P2_1/c", "property": "quasiparticle band gap", "method": {"name": "G₀W₀ from r²SCAN, without phonons or spin–orbit coupling, but for the values that name the coupling", "program": "dft", "known_error": "In our tests on nine compounds of Fe, Co, Ni, Ru or Pt without moments, whose gaps are under 3 eV, G₀W₀ from r²SCAN missed the measured gap by 0.25 eV on average, and was usually too wide."}, "notes": ["For the gap with spin–orbit coupling, each band edge is moved as the coupling moves it in r²SCAN.", "The DFT code gives the quasiparticle levels, and our own scripts extrapolate them in plane waves and k-points and interpolate them onto a denser mesh of k-points.", "Coordinates of k are in the reciprocal axes of the conventional cell."], "caution": "The crystal's structure or ground state is in some doubt; see the notes after the results.", "structure": {"cell": {"a": 5.937, "b": 5.948, "c": 6.016, "beta": 112.01}, "sites": [["Ru", "4e", 0.2355, 0.0098, 0.2102], ["P", "4e", 0.3553, 0.1282, 0.6203], ["Se", "4e", 0.1657, 0.6234, 0.308]], "relaxed_in": "r²SCAN", "starting_structure": "a calculated one from the Materials Project"}, "values": {"band_gap_eV": 0.64, "gap_type": "indirect", "valence_top_at": "zone-boundary point k = (0.5, 0, 0)", "conduction_bottom_at": "Γ", "least_direct_gap_eV": 1.22, "least_direct_gap_at": "near k = (0.41, 0.03, −0.13)", "numerical_error_eV": 0.07, "quasiparticle_weight_at_valence_top": 0.76, "quasiparticle_weight_at_conduction_bottom": 0.74, "gap_between_the_same_states_in_r²SCAN_eV": 0.33, "gap_between_the_same_states_with_bare_exchange_eV": 5.0, "band_gap_with_spin_orbit_eV": 0.64, "least_direct_gap_with_spin_orbit_eV": 1.22}, "ground_state": {"method": "r²SCAN", "program": "dft", "energy_above_hull_meV_per_atom": 157, "band_gap_eV": 0.33, "magnetic_order": "none"}, "notes_on_the_results": {"notes": ["On 64 k-points, with the screening and the empty bands cut off at 100 eV, G₀W₀'s gap is an unconverged 0.73 eV. Extrapolating the mesh, from 32 and 64 points, changes that by 0.00 eV. Extrapolating the basis, by runs with harder PAW files and cutoffs of up to 260 eV on a coarser mesh, and by a remainder that is fitted to higher cutoffs in small cells, changes it by −0.09 eV. The numerical error is about ±0.07 eV, mostly from the basis.", "Spin–orbit coupling changes r²SCAN's gap by under 0.02 eV.", "The remaining notes are on the crystal's structure and ground state.", "The crystal lies 157 meV per atom above another structure of this formula, one from our own calculations in space group P2_1/c too but with its atoms arranged differently."]}, "run_times": {"this_property": ["G₀W₀@r²SCAN quasiparticle energies with their ground state, 3 runs (12 atoms): from 20 s (32 k-points, 521 bands, 100 eV screening cutoff) to 47 s (64 k-points, 521 bands, 100 eV screening cutoff) on 16 vCPUs (AMD EPYC), summing to 93 s.", "G₀W₀@r²SCAN quasiparticle energies with their ground state, 3 runs (12 atoms, 4 k-points): from 10 s (521 bands, 100 eV screening cutoff) to 28 s (1,022 bands, 165 eV screening cutoff) on 4 vCPUs (AMD EPYC), summing to 53 s.", "r²SCAN single point with band energies, 2 runs (12 atoms, 120 k-points): 13 s (bands at 20 k-points) and 13 s (bands at 1 k-point) on 4 vCPUs (AMD EPYC).", "r²SCAN+SOC single point with band energies (12 atoms, 72 k-points, with a search for the band edges over many further k-points): 19 s on 16 vCPUs (AMD EPYC).", "Together these used 35 vCPU-minutes."]}}